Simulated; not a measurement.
{"formula": "La3MnN5", "space_group": "I4/mcm", "property": "magnetic ground state among collinear orders", "method": {"name": "r²SCAN", "program": "dft", "known_error": "On metals of V to Ni other than oxides and halides in our tests, it told rightly whether a magnet has a net moment or is an antiferromagnet in 82 of 96, made strong magnets' net moments 14% too large on average, and gave moments to 13 of 22 that have no magnetic order. Its competing phases and elements may have used any of our builds. Put on one zero, their energies agreed within 0.13 meV per atom in nine of ten, but about one magnetic run in fifty ended in another state."}, "notes": ["The moments are spins alone, and a site's is that within a sphere whose radius is about 0.4 of its atom's shortest bond.", "A label such as N1 counts that element's sites, in the structure's order.", "The polarisation is averaged over about 0.1 eV.", "r²SCAN can give a metal moments that are too large, or that the real one lacks, and can choose the wrong order."], "caution": "Some of these results are doubtful; see the notes after them.", "values": {"magnetic_order": "ferromagnetic", "kind_of_order_is_decided_in_this_method": true, "net_moment_μB_per_formula_unit": 1.0, "magnetisation_T": 0.088, "site_moments_μB": {"Mn": 0.83, "N1": -0.04}, "spin_polarisation_at_fermi_level_percent": 100, "whole_band_gap_of_the_insulating_spin_eV": 0.68, "list_of_orders": [{"order": "parallel spins", "energy_meV_per_magnetic_atom": 0}, {"order": "spins opposed in none of the Mn–Mn pairs at 4.87 Å and half at 5.57 Å", "energy_meV_per_magnetic_atom": 11.9}, {"order": "spins opposed in none of the Mn–Mn pairs at 4.87 Å and all at 5.57 Å", "energy_meV_per_magnetic_atom": 25}, {"order": "spins opposed in half of the Mn–Mn pairs at 4.87 Å and half at 5.57 Å", "energy_meV_per_magnetic_atom": 25}, {"order": "spins opposed in all of the Mn–Mn pairs at 4.87 Å and none at 5.57 Å", "energy_meV_per_magnetic_atom": 36}]}, "structure": {"cell": {"a": 6.886, "c": 11.136}, "sites": [["La", "4a", 0, 0, 0.25], ["La", "8h", 0.1762, 0.6762, 0], ["Mn", "4b", 0, 0.5, 0.25], ["N", "4c", 0, 0, 0], ["N", "16l", 0.1402, 0.6402, 0.3433]], "relaxed_in": "r²SCAN", "starting_structure": "a calculated one from the Alexandria database"}, "ground_state": {"method": "r²SCAN", "program": "dft", "energy_above_hull_meV_per_atom": 0}, "notes_on_the_results": {"notes": ["By their coarse meshes of k-points, the list's energies can be several meV off.", "This is the lowest state found from 16 collinear starts. The list's distances and energies, per Mn, are from rougher runs with fewer k-points, on the structure relaxed from parallel spins. With the full k-points, and relaxed only where that promised a gain, the best other state of short period (spins opposed in none of the pairs at 4.87 Å and all at 5.57 Å) lies 25 meV per Mn higher. An order that turns over less often, as with two layers up and two down, or unevenly, as with one spin in four, lies closer to parallel spins, at +12.2 meV per Mn with the full k-points, but isn't counted as the best other state. The list leaves out further states, from +28 up.", "It is a half-metal, with its gap in the minority spin."]}}